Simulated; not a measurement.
{"formula": "Pd2PtZn2", "space_group": "Cmmm", "property": "Bader charges", "method": {"name": "r²SCAN, with Bader's analysis of the density", "program": "our DFT code", "known_error": "In our tests on over 100 crystals, our DFT code's and VASP's mean charges of an element differed by 0.01 e in the median, and by about 0.3 e at most, in perchlorates, where our DFT code's match a calculation with all the electrons."}, "notes": ["A Bader charge is not an oxidation state: in a salt it's usually smaller, and in an alloy it also counts how the atoms share the space.", "Our own script averages the atoms' charges, and gives any maximum of the density on a bond between two like atoms of a non-metal or metalloid to those atoms.", "Electrons between the atoms, as in an electride, count as an atom's unless the density has a maximum there.", "The values leave out spin–orbit coupling."], "values": {"mean_charges_e": {"Pd": -0.27, "Pt": -0.66, "Zn": 0.6}, "mean_basin_volumes_Å3": {"Pd": 17.4, "Pt": 18.1, "Zn": 10.2}}, "structure": {"cell": {"a": 2.888, "b": 17.576, "c": 2.893}, "sites": [["Pd", "4i", 0, 0.1841, 0], ["Pt", "2a", 0, 0, 0], ["Zn", "4j", 0, 0.4042, 0.5]], "relaxed_in": "r²SCAN", "starting_structure": "a calculated one from the Alexandria database"}, "ground_state": {"method": "r²SCAN", "program": "our DFT code", "energy_above_hull_meV_per_atom": 90, "magnetic_order": "none"}, "run_times": {"this_property": ["Our DFT code, r²SCAN single point with Bader charges (5 atoms, 1,152 k-points): 32 s on 16 vCPUs (Intel Xeon)."]}}